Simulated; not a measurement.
{"property": "the formation energy and dipole of a step, from a vicinal face", "crystal": "fcc Al", "terrace": "(111)", "step": "the B step (close-packed, with a triangular microfacet)", "vicinal_face": "(775)", "PBEsol_sizes_ang": {"terraces' width": 15.58, "step's period": 2.84, "step's height": 2.32}, "series": ["The B step (close-packed, with a triangular microfacet) on Al(111), by the terraces' width", "The B step (close-packed, with a triangular microfacet) between (111) terraces, on the (775) faces of fcc crystals, by the crystal"], "method": "Plane-wave PAW DFT in VASP 6.6.1, in r²SCAN+rVV10, PBEsol, RPBE and LDA, with the dataset Al (made for PBE), a cutoff of 400 eV and 0.6 eV of first-order Methfessel–Paxton smearing, from which the energies are extrapolated to none. In rVV10, b is 11.95. PBEsol relaxed the atoms, keeping their symmetry, until no force passed 0.008 eV/Å, with rough real-space projectors and 57 k-points in the whole zone. Each method's energy is a single point on that structure, stretched to the method's own bulk lattice, on 165 k-points in PBEsol and as dense a mesh in the others. Each slab's energy includes a small correction for the truncation of its Ewald sum. The runs have no spin. There is no spin–orbit, zero-point or thermal term. No reconstruction was tried, though some real faces and edges have one.", "definitions": "A vicinal face is a regular staircase of terraces and steps, each one layer high. The step's energy is the face's energy less that of its terraces, for each period or length of step, so it includes the steps' interaction at this spacing. The terraces' part is read from a straight line through the energies of relaxed flat slabs of 6 to 16 layers, whose single points have 1521 k-points, at as many Al atoms for the area projected on the terrace. That fit, and the mean that gives the terrace's work function, weight the thicker slabs more. The dipole is the fall in the work function from the flat terrace's, times the face's area for each period of step and the vacuum's permittivity, and is positive with its positive end outward. Each slab was cut from the bulk crystal with a centre of inversion, so that its two faces are alike, and no atom is held. Lengths are in Å, and atoms are listed from the outermost in. Neighbours are those within 3.41 Å as cut. An atom's move and the mean change in its distances to them are from the slab as cut.", "known_errors": "This method missed our check against 13 measured step energies, some of which are free energies at high temperature. r²SCAN+rVV10's median error was 17% (PBEsol 11%, LDA 14%, RPBE 41%), within our mark of 20%, but only 61% of clearly different pairs came in the right order, where we asked for 80%. Its eight values on Cu, Ag, Pt and Pb were all within 20%, and two on TiN(100) within 31%. On Nb(110) it was five times the measured value, whose surface probably held oxygen. Its dipoles were 28% under the measured one on Cu(111), and 76% under on Pt(111). In PBEsol tests, steps' energies on Cu(111), Cu(100), Ru(0001), Mo(110) and Ir(111) stayed within ±1.5% in slabs 16 to 24 Å thick. Al's were up to 17% higher at 18 Å than at 24 Å with a denser k-mesh and wider smearing, and their dipoles were up to 3.5 times as large, or of the other sign. From 24 to 36 Å, four of Al's then stayed within ±3%, though their dipoles still moved by 10 to 28%. One on Ir(110) varied by ±9% from 18 to 30 Å, one on Pb(100) by ±10% from 18 to 24 Å, and one on Pb(111) by ±13% from 18 to 36 Å. On wide terraces of Cu and Ag, a k-mesh 1.7 times as dense each way moved them by 1 to 3%. Relaxing in each method moved those on Cu, Ru, Mo and TiN(100) by at most 0.5%. None of 13 steps found a lower structure when shaken in a cell twice as long.", "step_energy_meV_per_period": {"r²SCAN+rVV10": 270, "PBEsol": 255, "RPBE": 211, "LDA": 249}, "step_energy_meV_per_ang": {"r²SCAN+rVV10": 95.8, "PBEsol": 89.8, "RPBE": 73.3, "LDA": 88.2}, "changes_in_PBEsol's_energy_per_period_in_numerical_checks": {"a slab about 18 Å thick in place of 24": "+7 meV (3%)", "a k-mesh about 1.25 times as coarse each way": "-1 meV (1%)", "the two flat slabs of the nearest thicknesses in place of the line through all": "-5 meV (2%)"}, "vicinal_face's_surface_energy_J_per_m2": {"r²SCAN+rVV10": 1.178, "PBEsol": 1.047, "RPBE": 0.811, "LDA": 1.053}, "vicinal_face's_work_function_eV": {"r²SCAN+rVV10": 4.12, "PBEsol": 4.08, "RPBE": 3.96, "LDA": 4.19}, "change_in_PBEsol's_dipole_on_the_thinner_slab": "-0.025 debye (111%)", "in_PBEsol": {"missing_neighbours_per_period_beyond_the_terraces'": 2.0, "estimate_from_the_terrace's_energy_and_square_roots_of_neighbour_counts_meV_per_period": 315, "fall_in_the_step's_energy_by_relaxation_meV_per_period": 42, "slab": {"face": "(775)", "atoms": {"Al": 66}, "thickness_in_the_terrace's_layers": 10.4, "cell_ang": [[2.84, 0.0, 0.0], [1.42, 15.747, 0.0], [0.0, 0.0, 35.5]], "upper_face's_atoms_that_lack_neighbours": ["Al at 2.13 0.19 29.44; 7 neighbours; moved by +0.00 -0.13 -0.07; bonds -1.1%", "Al at 2.13 13.55 29.13; 9 neighbours; moved by +0.00 -0.09 -0.03; bonds -0.5%", "Al at 3.55 11.16 28.81; 9 neighbours; moved by +0.00 -0.04 +0.02; bonds -0.3%", "Al at 2.13 8.76 28.46; 9 neighbours; moved by +0.00 -0.01 +0.02; bonds -0.2%", "Al at 0.71 6.37 28.09; 9 neighbours; moved by +0.00 +0.03 +0.02; bonds -0.3%", "Al at 2.13 3.97 27.74; 9 neighbours; moved by +0.00 +0.07 +0.04; bonds -0.3%", "Al at 0.71 1.57 27.44; 11 neighbours; moved by +0.00 +0.10 +0.10; bonds +0.6%"]}}, "terrace's_surface_energy_J_per_m2": {"r²SCAN+rVV10": 1.091, "PBEsol": 0.966, "RPBE": 0.746, "LDA": 0.974}, "terrace's_work_function_eV": {"r²SCAN+rVV10": 4.14, "PBEsol": 4.1, "RPBE": 3.98, "LDA": 4.21}, "bulk_lattices_ang": {"r²SCAN+rVV10": {"a": 3.983}, "PBEsol": {"a": 4.016}, "RPBE": {"a": 4.061}, "LDA": {"a": 3.99}}, "doubts": ["Some of these results are doubtful; see the notes after them."], "notes_on_the_results": {"doubts": ["The thinner slab moves PBEsol's dipole of 0.023 debye by 0.025, so the dipoles are only rough."]}, "run_times": ["r²SCAN+rVV10 fit of a bulk lattice, in VASP (1 atoms): 88 s on 16 vCPUs (AMD EPYC).", "PBEsol fit of a bulk lattice, in VASP (1 atoms): 15 s on 16 vCPUs (AMD EPYC).", "RPBE fit of a bulk lattice, in VASP (1 atoms): 16 s on 16 vCPUs (Intel Xeon).", "LDA fit of a bulk lattice, in VASP (1 atoms): 16 s on 16 vCPUs (AMD EPYC).", "PBEsol relaxation of a slab, in VASP, 2 runs (49 to 66 atoms): 469 to 556 s each on 32 vCPUs (AMD EPYC, Intel Xeon).", "r²SCAN+rVV10 single point of a slab, in VASP (66 atoms): 2,807 s on 32 vCPUs (AMD EPYC).", "PBEsol relaxation of a slab, in VASP, 11 runs (6 to 16 atoms): 80 to 439 s each on 16 vCPUs (AMD EPYC, Intel Xeon).", "r²SCAN+rVV10 single point of a slab, in VASP, 13 runs (6 to 16 atoms): 150 to 784 s each on 16 vCPUs (AMD EPYC, Intel Xeon).", "PBEsol single point of a slab, in VASP, 3 runs (49 to 66 atoms): 565 to 1,665 s each on 32 vCPUs (AMD EPYC, Intel Xeon).", "PBEsol single point of a slab, in VASP, 11 runs (6 to 16 atoms): 47 to 409 s each on 16 vCPUs (AMD EPYC, Intel Xeon).", "RPBE single point of a slab, in VASP (66 atoms): 1,358 s on 32 vCPUs (Intel Xeon).", "RPBE single point of a slab, in VASP, 12 runs (6 to 16 atoms): 39 to 521 s each on 16 vCPUs (AMD EPYC, Intel Xeon).", "LDA single point of a slab, in VASP (66 atoms): 1,535 s on 32 vCPUs (Intel Xeon).", "LDA single point of a slab, in VASP, 11 runs (6 to 16 atoms): 32 to 295 s each on 16 vCPUs (AMD EPYC, Intel Xeon)."]}